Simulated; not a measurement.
{"formula": "Mn2P2O7", "space_group": "C2/m", "property": "the electronic and static permittivities, Born charges and optical vibrations at Γ", "method": {"name": "the dielectric response, starting from the crystal as relaxed in r²SCANh", "program": "our DFT code", "run_in": "r²SCAN, with HSE06's ε∞", "as_run": ["A magnet's response isn't set up here in r²SCANh, so the crystal was relaxed again in r²SCAN. Its cell is then 0.4% larger, and its gap on the k-mesh is 3.59 eV."], "in_general": "Perturbation theory gives the electronic permittivity and, except in most magnets, the Born charges. Where it can't take the ground state's functional, another stands in. Harmonic vibrations give the ions' part. Against measurements, r²SCAN's electronic permittivity was typically 5% off (HSE06's 2%), at worst 31% high or 66% low, and the top frequency 3%. Across 120 crystals, r²SCAN's static permittivity was typically 4% off below 20, and 21% above. Our DFT code gives the electrons' response and force constants. A repeat uses VASP. Our own scripts take slopes where runs give only forces or Berry phases, impose symmetry and sum rules, find the modes, and apply Gonze and Lee's formulas.", "caveats": ["Our DFT code calculated the vibrations at Γ and the Born charges in r²SCAN, from the forces and the Berry phases with atoms moved, for the relaxed crystal, in its magnetic order. Perturbation theory here doesn't take that functional with spin, so the electronic permittivity is HSE06's, on the same structure. In our tests HSE06's electronic permittivity was 5% below the measured one in MnO, and 7 to 25% below PBEsol+U's in four oxides."]}, "notes": ["A magnet's response isn't set up here in r²SCANh, so the crystal was relaxed again in r²SCAN. Its cell is then 0.4% larger, and its gap on the k-mesh is 3.59 eV.", "Our DFT code calculated the vibrations at Γ and the Born charges in r²SCAN, from the forces and the Berry phases with atoms moved, for the relaxed crystal, in its magnetic order. Perturbation theory here doesn't take that functional with spin, so the electronic permittivity is HSE06's, on the same structure. In our tests HSE06's electronic permittivity was 5% below the measured one in MnO, and 7 to 25% below PBEsol+U's in four oxides."], "values": {"electronic_permittivity": "2.91 (in HSE06, on the structure from r²SCAN)", "static_permittivity": 9.4, "refractive_index": "1.705 (in HSE06, on the structure from r²SCAN)", "birefringence": "0.025 (in HSE06, on the structure from r²SCAN)", "lowest_optical_vibration_at_Γ_in_cm⁻¹": "90 (in r²SCAN)", "highest_vibration_at_Γ_without_the_longitudinal_shift_in_cm⁻¹": "1102 (in r²SCAN)", "highest_vibration_at_Γ_with_the_longitudinal_shift_in_cm⁻¹": 1218}, "structure": {"cell": {"a": 6.62, "b": 8.557, "c": 4.544, "beta": 102.72}, "sites": [["Mn", "4g", 0, 0.309, 0], ["P", "4i", 0.2165, 0, 0.4085], ["O", "2c", 0, 0, 0.5], ["O", "4i", 0.3735, 0, 0.7072], ["O", "8j", 0.2256, 0.1473, 0.225]], "relaxed_in": "r²SCANh", "starting_structure": "a calculated one from the Materials Project"}, "notes_on_the_results": {"notes": ["Electronic permittivity ε∞, with the ions held: 2.91 along b, and from 2.86 to 2.95 in the plane of a and c, with a mean of 2.91. Well below the gap and above the vibrations, the mean gives a refractive index of 1.705, and the birefringence is 0.025.", "Born charges in e, as means over directions: Mn +2.50, P +3.96, O1 −2.11 (principal values −4.33, −1.03 and −0.96), O2 −1.84 (principal values −2.76, −1.53 and −1.23), O3 −1.78 (principal values −2.65, −1.58 and −1.11).", "Static permittivity, with the ions free and the cell held: 7.65 along b, and from 7.72 to 12.7 in the plane of a and c, with a mean of 9.36. Of the 6.45 that the ions add to the mean, 2.44 comes from the vibration at 148 cm⁻¹ (kinetic energy 61% Mn, 28% O and 11% P), 0.97 from that at 249 cm⁻¹ (53% Mn and 38% O) and 0.56 from that at 297 cm⁻¹ (50% O and 40% Mn). The lowest vibration that adds 0.1 or more is at 90 cm⁻¹ (89% O), and adds 0.41. The polar vibrations' mean frequency, weighted by what each adds and taken over inverse squares, is 175 cm⁻¹.", "Optical vibrations at Γ, without the longitudinal shift, run from 90 to 1102 cm⁻¹, and number 30. The lowest one's kinetic energy is 89% O, and the highest one's 92% O. With the field that a long polar wave brings, the highest frequency in any direction is 1218 cm⁻¹, and that vibration's kinetic energy is 58% O and 41% P.", "For comparison, the crystal was relaxed again and calculated wholly in PBEsol, with a U of 3.9 eV on Mn. Its volume there is 1.0% larger. That gives a mean electronic permittivity of 3.17 and a static one of 9.79, with the lowest vibration at 88 cm⁻¹."]}, "run_times": {"this_calculation": ["Our DFT code, r²SCAN single point (22 atoms, 40 k-points, spin-polarised): 11 s on 4 vCPUs (Intel Xeon).", "Our DFT code, r²SCAN single point (22 atoms, 144 k-points, spin-polarised): 12 s on 16 vCPUs (Intel Xeon).", "Our DFT code, r²SCAN relaxation (22 atoms, 40 k-points, spin-polarised, 6 steps): 7 s on 16 vCPUs (AMD EPYC).", "Our DFT code, r²SCAN single point with band energies, 2 runs (22 atoms, 144 k-points, spin-polarised): 11 s (bands at 38 k-points) and 17 s (bands at 101 k-points) on 16 vCPUs (AMD EPYC).", "Our DFT code, r²SCAN finite-difference Γ-point phonons with their ground state (22 atoms, 40 k-points, spin-polarised): 11 min on 16 vCPUs (Intel Xeon).", "Our DFT code, r²SCAN single point with Berry-phase polarisation, 20 runs (22 atoms, 60 k-points, spin-polarised): 43 s to 2.2 min each on 16 vCPUs, summing to 29 min.", "Our DFT code, HSE06 single point (22 atoms, 12 k-points, spin-polarised): 21 s on 16 vCPUs (Intel Xeon).", "Our DFT code, HSE06 DFPT permittivity and Born charges with their ground state (22 atoms, 12 k-points, spin-polarised): 9.8 min on 16 vCPUs (Intel Xeon).", "Our DFT code, PBEsol+U single point (22 atoms, 40 k-points, spin-polarised): 9 s on 4 vCPUs (Intel Xeon).", "Our DFT code, PBEsol+U single point (22 atoms, 144 k-points, spin-polarised): 27 s on 16 vCPUs (Intel Xeon).", "Our DFT code, PBEsol+U relaxation (22 atoms, 40 k-points, spin-polarised, 6 steps): 14 s on 16 vCPUs (Intel Xeon).", "Our DFT code, PBEsol+U single point with band energies, 3 runs (22 atoms, 144 k-points, spin-polarised): from 7 s (bands at 10 k-points) to 15 s (bands at 100 k-points) on 16 vCPUs (AMD EPYC), summing to 32 s.", "Our DFT code, PBEsol+U DFPT Γ-point phonons, permittivity and Born charges with their ground state (22 atoms, 40 k-points, spin-polarised): 6.3 min on 16 vCPUs (AMD EPYC).", "Together these used 15 vCPU-hours."]}}